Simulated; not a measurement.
{"formula": "Hf2ON2", "space_group": "Cc", "property": "relaxed structure and formation energy", "method": {"name": "r²SCAN", "program": "dft", "known_error": "On compounds other than oxides and halides in our tests, it missed measured formation enthalpies by 0.06 eV per atom and volumes by 1.6% on average. Its competing phases and elements may have used any of our builds. Put on one zero, their energies agreed within 0.13 meV per atom in nine of ten, but about one magnetic run in fifty ended in another state."}, "notes": ["A learned potential took the relaxation's first steps, and DFT finished it. No distortion of lower symmetry was looked for, except any that an order of spins or orbitals brings, so the crystal may be unstable against one.", "The values with spin–orbit coupling rest on a further run, with no atom moved. All the others leave it out.", "The hull is built from a list of measured and predicted phases of these elements, in the same method. Most of those were relaxed by a learned potential and then loosely by DFT, which in a few left the potential's cell as it was.", "In our tests the cohesive energies of 22 transition metals missed by 0.4 eV per atom on average, and a compound carries its elements' errors in proportion.", "A label such as Hf1 counts that element's sites, in the structure's order.", "The formation energy is relative to hcp Hf, O₂ molecules and N₂ molecules.", "The gap in r²SCAN is typically 20 to 30% too narrow, by our tests."], "values": {"formation_energy_eV_per_atom": -2.397, "energy_above_hull_meV_per_atom": 73, "cohesive_energy_eV_per_atom": 7.43, "band_gap_eV": 2.81, "gap_is_direct": true, "least_direct_gap_eV": 2.81, "density_g_per_cm3": 10.61, "volume_Å3_per_atom": 12.56, "magnetic_order": "none", "formation_energy_with_spin_orbit_eV_per_atom": -2.394, "band_gap_with_spin_orbit_eV": 2.77, "least_direct_gap_with_spin_orbit_eV": 2.77, "dimensions_of_bonding": 3, "is_polar": true, "nearest_neighbours_Å": {"Hf–N": 2.02, "Hf–O": 2.06}, "neighbours": {"Hf1": "4 N (1 at 2.02, 2 at 2.15 and 1 at 2.21 Å) and 2 O at 2.16 and 2.48 Å [HfN₄O₂ octahedron, uneven bonds, angles 74 to 107°]", "Hf2": "2 O at 2.06 and 2.25 Å and 4 N at 2.08 to 2.36 Å [HfO₂N₄ octahedron, uneven bonds, angles 76 to 107°]", "O": "4 Hf at 2.06 to 2.48 Å", "N1": "4 Hf (1 at 2.02, 2 at 2.15 and 1 at 2.36 Å)", "N2": "4 Hf at 2.08 to 2.21 Å"}, "shortest_distances_of_other_pairs_Å": {"Hf–Hf": 3.14}, "lowest_mixture_of_other_formulas": [{"formula": "Hf3O3N2", "space_group": "Cmc2_1", "share_of_atoms": 0.533, "formation_energy_eV_per_atom": -2.988, "structure_is_from": "our own calculations"}, {"formula": "Hf3N4", "space_group": "Pnma", "share_of_atoms": 0.467, "formation_energy_eV_per_atom": -1.873, "structure_is_from": "the Materials Project"}], "energy_above_that_mixture_meV_per_atom": 70}, "structure": {"cell": {"a": 9.349, "b": 5.507, "c": 5.834, "beta": 123.27}, "sites": [["Hf", "4a", 0, 0.2315, 0], ["Hf", "4a", 0.2079, 0.261, 0.6431], ["O", "4a", 0.4442, 0.0953, 0.8359], ["N", "4a", 0.0924, 0.0471, 0.808], ["N", "4a", 0.2435, 0.4001, 0.3252]], "relaxed_in": "r²SCAN", "before_relaxation": {"source": "a calculated one from the Materials Project", "space_group": "Cc", "cell": {"a": 9.375, "b": 5.526, "c": 5.86, "beta": 123.33}, "sites": [["Hf", "4a", 0, 0.2314, 0], ["Hf", "4a", 0.2072, 0.2613, 0.6411], ["O", "4a", 0.4435, 0.0953, 0.8345], ["N", "4a", 0.0916, 0.0467, 0.8066], ["N", "4a", 0.2426, 0.4003, 0.3245]]}}, "notes_on_the_results": {"notes": ["Through its 2 O and 4 N, each Hf shares a face with 1 Hf, edges with 3 Hf, and corners with 9 Hf (Hf–N/O–Hf 112 to 136°).", "The crystal lies 73 meV per atom above another structure of this formula, one from the Materials Project in space group P1. That structure has a formation energy of −2.470 eV per atom and 12.7 Å³ per atom, and is listed with 40 atoms in its primitive cell. On its own mesh of k-points, that structure's gap is 2.4 eV in r²SCAN.", "No moments survive from a start with parallel spins.", "The band gap is direct, at a point near k = (0.78, 0.3, −0.23). Here k is in the reciprocal axes of the conventional cell."]}, "run_times": {"relaxation_and_ground_state": ["The learned potential PET-MAD, first guess at the structure, which DFT may not use (10 atoms): 11 s on 4 vCPUs (AMD EPYC).", "r²SCAN single point, 3 runs (10 atoms): from 9 s (48 k-points) to 30 s (336 k-points) on 4 vCPUs (AMD EPYC), summing to 58 s.", "r²SCAN relaxation (10 atoms, 72 k-points, 6 steps): 21 s on 4 vCPUs (AMD EPYC).", "r²SCAN single point with band energies, 3 runs (10 atoms, 72 k-points): from 15 s (bands at 34 k-points) to 29 s (bands at 138 k-points) on 4 vCPUs (AMD EPYC), summing to 60 s.", "r²SCAN+SOC single point with band energies (10 atoms, 48 k-points, bands at 14 k-points): 10 s on 16 vCPUs (AMD EPYC).", "Together these used 13 vCPU-minutes."]}}